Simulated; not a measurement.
{"molecule": "Ru(CO)4(PF3)", "what": "The cross section and rate for the ionisation of tetracarbonyl(trifluorophosphine)ruthenium by electrons, with its polarisability, in the gas", "formula": "C4F3O4PRu", "ligands": {"CO": "carbonyl", "PF3": "trifluorophosphine"}, "about": "Each species is calculated as one molecule in vacuum, in its lowest form found. Molecules are chosen to fill series, and some have never been made.", "series": ["The ions of M(CO)4(PF3), in the gas", "The ions of Ru(CO)4L (L neutral), in the gas", "The ions of Ru(CO)ₙ(PF3), in the gas", "The ions of Ru(CO)₅₋ₙ(PF3)ₙ, in the gas"], "method": {"structure": "The lowest form found of the neutral, a singlet, from starts that the learned potential OrbMol-v2 proposed. It was relaxed in ωB97X-D3(BJ), in PySCF.", "cross_section": "The binary-encounter-Bethe (BEB) model of Kim and Rudd (Phys. Rev. A 50, 3954), a formula with no fitted constant, on the binding and kinetic energies of Hartree–Fock orbitals from PySCF 2.15.1. Those are in def2-TZVP. The level with the largest share (99%) of the orbital that ωB97X-D3(BJ)'s ion lacks is moved to ωB97M-V's vertical ionisation energy, as is any that lies above that, and the others keep Hartree–Fock's energies, which are often too deep. The rates depend strongly on those levels, so they're rougher than the peak. It's the total over all the ions that a collision gives, but leaves out excitation followed by autoionisation. Orbitals of like energies are listed together. Atoms beyond Ne have that basis uncontracted, and SBKJC core potentials, after Huo and Kim (Chem. Phys. Lett. 319, 576). Ionisation from those cores is left out.", "on_G₀W₀'s_levels": "The same sum, on ωB97X-D3(BJ)'s orbitals in that basis, with their binding energies from PySCF's G₀W₀ (density-fitted, by analytic continuation), and with no level moved. Each estimates a band of the photoelectron spectrum, without spin–orbit coupling, though beyond about 20 eV a real band often breaks up into satellites. Levels that DFT puts deeper than 40 eV only keep DFT's energies, and are marked so. A level's make-up is Löwdin's, in the free atoms' orbitals.", "dipole_and_polarisability": "ωB97M-V without its VV10 term, in PySCF, with all electrons in x2c-TZVPPall and diffuse functions. The polarisability is the electronic part alone, from the dipole in small static fields."}, "checks_against_measurements": ["On 1 measured peak cross section of a transition metal's compound, BEB on Hartree–Fock's levels is off by 0.30 Å² (2.0%), but that is too few to judge. BEB on G₀W₀'s levels is off by 9.7%.", "The rates, and the cross sections away from the peak, aren't checked.", "On 23 measured first photoelectron bands of transition metals' compounds (mostly closed shells), G₀W₀ is off by a mean of 0.25 eV (2.6%) and at most 0.7 eV, which passes the limit of 5% that was set beforehand. Their deeper levels aren't checked.", "On 16 measured polarisabilities (of hydrides, halides, three metallocenes and OsO4), ωB97M-V is off by a mean of 0.31 Å³ (3.6%), which passes the limit of 6% that was set beforehand, as do its trends. It had no case like this one, so this counts as unchecked."], "vertical_ionisation_energy_eV": {"ωB97M-V": 8.44, "PBE0-D3(BJ)": 8.54, "r²SCAN-D4": 8.55, "B2GP-PLYP-D3(BJ)": 8.74}, "Hartree–Fock_orbitals_[binding_eV,kinetic_eV,electrons]": [[9.1, 50.2, 2, "moved to the ionisation energy"], [9.9, 51.3, 2], [12.3, 61.2, 4], [15.3, 51.2, 2], [16.8, 54.3, 2], [17.5, 53.8, 6], [17.9, 52.8, 6], [18.4, 50.8, 4], [18.4, 60.6, 4], [18.4, 76.4, 2], [18.9, 85.4, 4], [19.7, 54.6, 2], [20.1, 80.9, 4], [21.4, 67.5, 2], [22.0, 72.0, 8], [22.6, 70.7, 2], [23.2, 61.3, 2], [25.5, 62.3, 2], [41.6, 77.7, 8], [44.8, 104.7, 4], [46.4, 92.6, 2], [61.3, 59.5, 6], [88.7, 37.2, 2], [310.4, 436.2, 8], [562.6, 794.4, 8], [717.0, 1013.4, 6]], "BEB_cross_section_Å²": {"10 eV": 0.239, "12 eV": 0.735, "15 eV": 1.69, "20 eV": 3.8, "30 eV": 9.65, "50 eV": 15.9, "70 eV": 18.2, "100 eV": 19.1, "200 eV": 16.9, "500 eV": 10.8, "1000 eV": 6.79}, "its_peak": {"eV": 101, "Å²": 19.1}, "BEB_rate_coefficient_for_Maxwellian_electrons_m³_per_s": {"kT = 2 eV": {"value": 3.8e-16, "with_the_methods'_highest_and_lowest_ionisation_energies": [3.4e-16, 3.8e-16]}, "kT = 3 eV": {"value": 2.6e-15, "with_the_methods'_highest_and_lowest_ionisation_energies": [2.4e-15, 2.6e-15]}, "kT = 5 eV": {"value": 1.7e-14, "with_the_methods'_highest_and_lowest_ionisation_energies": [1.6e-14, 1.7e-14]}, "kT = 10 eV": {"value": 9.7e-14, "with_the_methods'_highest_and_lowest_ionisation_energies": [9.5e-14, 9.7e-14]}}, "on_G₀W₀'s_levels": {"G₀W₀_levels_[binding_eV,kinetic_eV,electrons,make-up]": [[8.4, 53.5, 2, "40% Ru 4d"], [8.9, 53.7, 2, "51% Ru 4d"], [10.6, 62.0, 4, "75% Ru 4d"], [13.5, 59.6, 2, "36% F 2p, 28% Ru 4d"], [14.8, 58.1, 2, "34% C 2s, 28% O 2p"], [15.7, 72.2, 4, "47% F 2p, 20% O 2p"], [15.8, 93.0, 2, "100% F 2p"], [16.0, 54.8, 8, "57% O 2p, 27% C 2p"], [16.2, 83.3, 2, "78% F 2p"], [16.4, 56.8, 4, "48% O 2p, 28% C 2p"], [16.6, 53.7, 2, "62% O 2p, 31% C 2p"], [17.0, 58.7, 6, "40% O 2p, 22% C 2p"], [17.0, 66.9, 2, "48% F 2p, 30% O 2p"], [17.3, 76.9, 2, "82% F 2p"], [18.6, 62.0, 2, "65% F 2p"], [19.1, 68.1, 4, "46% O 2p, 22% C 2s"], [19.4, 75.3, 4, "80% F 2p"], [19.5, 70.5, 2, "52% O 2p, 20% O 2s"], [19.9, 58.0, 2, "29% C 2s, 26% O 2p"], [22.5, 61.8, 2, "55% F 2p, 25% P 3s"], [35.2, 78.9, 8, "57% O 2s"], [38.2, 105.4, 4, "88% F 2s"], [39.6, 90.1, 2, "75% F 2s"], [54.4, 59.9, 6, "97% Ru 4p", "DFT's"], [77.8, 37.4, 2, "93% Ru 4s", "DFT's"], [283.8, 435.4, 8, "99% C 1s", "DFT's"], [525.8, 793.7, 8, "100% O 1s", "DFT's"], [675.1, 1012.8, 6, "100% F 1s", "DFT's"]], "BEB_cross_section_Å²": {"10 eV": 0.368, "12 eV": 1.12, "15 eV": 2.33, "20 eV": 5.85, "30 eV": 13.0, "50 eV": 19.9, "70 eV": 22.3, "100 eV": 23.0, "200 eV": 19.9, "500 eV": 12.6, "1000 eV": 7.86}, "its_peak": {"eV": 95, "Å²": 23.0}, "BEB_rate_coefficient_for_Maxwellian_electrons_m³_per_s": {"kT = 2 eV": 5.5e-16, "kT = 3 eV": 3.8e-15, "kT = 5 eV": 2.4e-14, "kT = 10 eV": 1.3e-13}, "agreement": "Its first level, at 8.37 eV, is 1% below ωB97M-V's vertical ionisation energy. Its peak is 21% above that on Hartree–Fock's levels, and its rate at kT = 3 eV is 46% above theirs."}, "in_ωB97M-V": {"dipole_moment_D": 0.54, "mean_polarisability_Å³": 17.8}, "atoms_in_ωB97X-D3(BJ)_Å": "Ru 0.000 0.000 0.000; C 1.735 -0.130 -0.874; O 2.748 -0.207 -1.385; C -0.302 -1.895 -0.340; O -0.487 -3.000 -0.554; C -1.715 0.098 0.916; O -2.717 0.158 1.450; C 0.867 0.772 1.572; O 1.371 1.237 2.484; F -0.530 2.928 -1.455; P -0.726 1.376 -1.569; F -2.256 1.404 -1.901; F -0.170 1.225 -3.026", "run_times": ["ωB97X-D3(BJ) relaxations of a neutral species, with its vibrations, and its single points in four functionals and with spin–orbit coupling, and its ions at that structure, its Hartree–Fock orbitals and its dipole in small fields, in PySCF (13 atoms): 1,487 s on 16 vCPUs (AMD EPYC).", "ωB97X-D3(BJ) single points of a neutral and its cation, with the neutral's Hartree–Fock orbitals and G0W0 levels, in PySCF (13 atoms): 253 s on 16 vCPUs (AMD EPYC)."]}